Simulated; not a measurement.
{"formula": "SrF2", "space_group": "Fm-3m", "property": "relaxed structure and ground state", "method": {"name": "RPBE", "program": "dft", "in_general": "The crystal is relaxed with density functional theory in a plane-wave PAW code, using RPBE, a GGA functional, with spin. DFT starts from a learned potential's guess (PET-MAD or PET-OMat) where that lies near the starting structure, and from the starting structure too where the guess goes far. A few collinear magnetic orders are tried wherever a moment survives, and the relaxation keeps the starting symmetry unless such an order lowers it. All this is at 0 K, for perfectly ordered crystals, without zero-point energy, spin–orbit coupling, a Hubbard U or long-range dispersion forces."}, "values": {"volume_Å3_per_atom": 17.68, "density_g_per_cm3": 3.93, "formation_energy_eV_per_atom": -3.813, "band_gap_eV": 6.81, "least_direct_gap_eV": 6.92, "magnetic_order": "none"}, "structure": {"cell": {"a": 5.964}, "sites": [["Sr", "4a", 0, 0, 0], ["F", "8c", 0.25, 0.25, 0.25]], "relaxed_in": "RPBE", "starting_structure": "a measured one from the Crystallography Open Database", "before_relaxation": {"space_group": "Fm-3m", "cell": {"a": 5.8}, "sites": [["Sr", "4a", 0, 0, 0], ["F", "8c", 0.25, 0.25, 0.25]]}}, "measured": ["Measured at an unlisted temperature: a = 5.800 Å (Wyckoff, Crystal Structures, volume 1, 1963; COD 9009043). The relaxed volume is 8.7% larger."], "notes_on_the_results": {"notes": ["Relaxed SrF₂: space group Fm-3m, 3 atoms in the primitive cell, 17.68 Å³ per atom, 3.93 g/cm³", "Neighbours: Sr has 8 F at 2.58 Å [SrF₈ cube]. F has 4 Sr at 2.58 Å.", "Formation energy: −3.813 eV per atom, from fcc Sr (space group Fm-3m, ferromagnetic in RPBE, unlike the real metal) and F₂ molecules.", "Magnetism: no moments survive from a start with parallel spins.", "Band gap (RPBE): 6.81 eV, indirect, from X to Γ. The least direct gap is 6.92 eV, at Γ."]}, "run_times": {"this_calculation": ["RPBE single point, 2 runs (3 atoms): 1 s (6×6×6 k-mesh, spin-polarised) and 1 s (9×9×9 k-mesh) on 4 vCPUs (Intel Xeon).", "RPBE relaxation (3 atoms, 6×6×6 k-mesh, 5 steps): 2 s on 4 vCPUs (Intel Xeon).", "RPBE single point with band energies, 2 runs (3 atoms, 6×6×6 k-mesh): 1 s (bands at 46 k-points) and 1 s (bands at 6 k-points) on 4 vCPUs (Intel Xeon).", "Together these used 24 vCPU-seconds."]}}